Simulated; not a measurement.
{"formula": "YMg4Cu", "space_group": "Cmmm", "property": "plasma frequency and Fermi velocity", "method": {"name": "r²SCAN", "program": "The DFT code and BoltzTraP2 26.3.1", "known_error": "In our tests on 28 metals, its plasma frequencies missed the measured ones by 13% in the median and were mostly too high, most of all in the magnets Fe and FeSn, at 1.7 and 2.6 times the measured."}, "notes": ["BoltzTraP2 interpolated the bands from 3423 irreducible k-points. The sums over the Fermi surface are at 300 K, without spin–orbit coupling. The plasma frequency is Drude's, unscreened. All electrons are taken to have one mean free path λ, which isn't calculated. Correlations that make electrons heavier are left out."], "caution": "The crystal's structure or ground state is in some doubt; see the notes after the results.", "values": {"plasma_frequency_eV": 3.54, "rms_fermi_velocity_1e5_m_per_s": 4.79, "resistivity_times_mean_free_path_1e-16_ohm_m2": 20.5, "lowest_plasma_frequency_eV": 2.61, "highest_plasma_frequency_eV": 4.62, "resistivity_times_mean_free_path_along_best_axis_1e-16_ohm_m2": 13.1, "resistivity_times_mean_free_path_along_worst_axis_1e-16_ohm_m2": 32.3}, "structure": {"cell": {"a": 13.502, "b": 20.225, "c": 3.873}, "sites": [["Y", "4g", 0.3013, 0, 0], ["Y", "4i", 0, 0.3675, 0], ["Mg", "2a", 0, 0, 0], ["Mg", "2c", 0.5, 0, 0.5], ["Mg", "4i", 0, 0.1654, 0], ["Mg", "8p", 0.2453, 0.1687, 0], ["Mg", "8q", 0.119, 0.2558, 0.5], ["Mg", "8q", 0.1314, 0.0802, 0.5], ["Cu", "8q", 0.1591, 0.3947, 0.5]], "relaxed_in": "r²SCAN", "starting_structure": "a calculated one from the Materials Project"}, "ground_state": {"method": "r²SCAN", "program": "dft", "energy_above_hull_meV_per_atom": 0, "magnetic_order": "none"}, "notes_on_the_results": {"notes": ["The plasma frequency is 4.62 eV along c, 3.06 along a and 2.61 along b, with a root mean square of 3.54.", "The resistivity times λ is 13.1 × 10⁻¹⁶ Ω m² along c, 25.7 along a and 32.3 along b, with a harmonic mean of 20.5.", "The remaining notes are on the crystal's structure and ground state.", "Learned potentials relaxed some other structures of this formula and put them higher, and DFT didn't calculate them, so one may still be lower."]}, "run_times": {"this_property": ["r²SCAN single point with band energies, 16 runs (24 atoms, 90 k-points): from 15 s (bands at 33 k-points) to 78 s (bands at 685 k-points) on 16 vCPUs (AMD EPYC), summing to 15 min.", "BoltzTraP2, band interpolation and Boltzmann transport, 5 runs (24 atoms): from 4 s (14 bands, 33 irreducible k-points) to 11 s (15 bands, 1,242 irreducible k-points) on 4 vCPUs (AMD EPYC), summing to 29 s.", "BoltzTraP2, band interpolation and Boltzmann transport (24 atoms, 15 bands, 3,423 irreducible k-points): 33 s on 32 vCPUs (AMD EPYC).", "Together these used 4.2 vCPU-hours."]}}